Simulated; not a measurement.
{"formula": "Rb3NaMn2Br8", "space_group": "P-3m1", "property": "electric field gradients and quadrupole couplings", "method": {"name": "r²SCAN+U+rVV10 (U = 1.7 eV on Mn)", "program": "dft", "known_error": "In our tests on 74 crystals, none a known magnet or with a U, 83 quadrupole couplings lay typically 10% from the measured ones, but small ones can be far off, and in four salts with nearly degenerate d orbitals Fe's Mössbauer splittings were mostly 1.6 to 3 times too large."}, "notes": ["The gradients are for atoms at rest. Vzz is the tensor's principal value of largest size. A coupling is the size of eQVzz/h, for the isotope's tabulated quadrupole moment Q (Stone, IAEA, INDC(NDS)-0833, 2021). A site's number counts its element's sites in the structure's order.", "The gradients are those of the magnetic state, whose order, uneven filling of the orbitals or slight distortion can give a site a gradient or an asymmetry that the structure's symmetry forbids. Where it makes a site's atoms differ, the largest is given. An NQR line leaves out the hyperfine field of that order, which would split it.", "The remaining notes are on the crystal's structure and ground state.", "In our tests on five chlorides and bromides, the gap in r²SCAN with a U was up to 1.5 eV too narrow.", "r²SCAN+U+rVV10 can choose the wrong magnetic order, or give one to a crystal that really has none."], "values": {"sites": {"Rb1": {"Vzz_1e21_V_per_m2": -2.67, "asymmetry": 0.0, "isotope": "87Rb", "quadrupole_coupling_size_MHz": 8.6, "highest_NQR_line_MHz": 4.3}, "Rb2": {"Vzz_1e21_V_per_m2": -2.92, "asymmetry": 0.0, "isotope": "87Rb", "quadrupole_coupling_size_MHz": 9.43, "highest_NQR_line_MHz": 4.71}, "Na": {"Vzz_1e21_V_per_m2": -0.26, "asymmetry": 0.0, "isotope": "23Na", "quadrupole_coupling_size_MHz": 0.656, "highest_NQR_line_MHz": 0.328}, "Mn": {"Vzz_1e21_V_per_m2": -3.35, "asymmetry": 0.0, "isotope": "55Mn", "quadrupole_coupling_size_MHz": 26.7, "highest_NQR_line_MHz": 8.02}, "Br1": {"Vzz_1e21_V_per_m2": 15.7, "asymmetry": 0.0, "Vzz_axis": "along c (towards a neighbouring Mn)", "isotope": "79Br", "quadrupole_coupling_size_MHz": 117, "highest_NQR_line_MHz": 58.7}, "Br2": {"Vzz_1e21_V_per_m2": 13.0, "asymmetry": 0.16, "Vzz_axis": "towards a neighbouring Mn", "isotope": "79Br", "quadrupole_coupling_size_MHz": 96.7, "highest_NQR_line_MHz": 48.6}}}, "structure": {"cell": {"a": 7.639, "c": 9.653}, "sites": [["Rb", "1a", 0, 0, 0], ["Rb", "2d", "1/3", "2/3", 0.3953], ["Na", "1b", 0, 0, 0.5], ["Mn", "2d", "1/3", "2/3", 0.8063], ["Br", "2d", "1/3", "2/3", 0.0587], ["Br", "6i", 0.1639, 0.8361, 0.6896]], "relaxed_in": "r²SCAN+U+rVV10 (U = 1.7 eV on Mn)", "starting_structure": "a calculated one from the Alexandria database"}, "ground_state": {"method": "r²SCAN+U+rVV10", "program": "dft", "energy_above_hull_meV_per_atom": 60, "magnetic_order": "antiferromagnetic"}, "notes_on_the_results": {"notes": ["By Löwdin's projections, Br1's p orbital along the axis of Vzz holds 1.80 electrons, and the two across it 1.95 each on average; Br2's p orbital along the axis of Vzz holds 1.83 electrons, and the two across it 1.94 each on average. These counts move charge from anions to cations, so they compare only between sites with like neighbours, and to about 0.03 electron. In our tests an imbalance of under 0.2 electron followed the gradient poorly."]}, "run_times": {"this_property": ["r²SCAN+U+rVV10 single point with electric field gradients (28 atoms, 72 k-points, spin-polarised): 95 s on 16 vCPUs (Intel Xeon).", "r²SCAN+U+rVV10 single point (28 atoms, 72 k-points, spin-polarised): 2.5 min on 16 vCPUs (Intel Xeon).", "Together these used 66 vCPU-minutes."]}}